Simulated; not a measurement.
{"formula": "C30H18F12N6P2RhS6", "space_group": "C2/m", "property": "Bader charges", "method": {"name": "r²SCAN+rVV10, with Bader's analysis of the density", "program": "our DFT code", "known_error": "In our tests on over 100 crystals, our DFT code's and VASP's mean charges of an element differed by 0.01 e in the median, and by about 0.3 e at most, in perchlorates, where our DFT code's match a calculation with all the electrons."}, "notes": ["Sites are numbered by element in the order of the structure's list, and are given only where an element's atoms differ by 0.05 e or more.", "A Bader charge is not an oxidation state: in a salt it's usually smaller, and in an alloy it also counts how the atoms share the space.", "Our own script averages the atoms' charges, and gives any maximum of the density on a bond between two like atoms of a non-metal or metalloid to those atoms.", "The remaining notes are on the crystal's structure and ground state.", "Without a U, the gap in r²SCAN+rVV10 of a compound with moments on an open d shell can be several times too narrow.", "r²SCAN+rVV10 can choose the wrong magnetic order, or give one to a crystal that really has none."], "caution": "The crystal's structure or ground state is in some doubt; see the notes after the results.", "structure": {"cell": {"a": 11.188, "b": 20.83, "c": 7.473, "beta": 100.92}, "sites": [["Rh", "2a", 0, 0, 0], ["C", "4i", 0.2719, 0, 0.5967], ["C", "8j", 0.0795, 0.1209, 0.8239], ["C", "8j", 0.1203, 0.0548, 0.3846], ["C", "8j", 0.154, 0.1738, 0.8112], ["C", "8j", 0.1824, 0.3823, 0.0045], ["C", "8j", 0.2199, 0.0573, 0.5274], ["C", "8j", 0.2265, 0.3271, 0.0968], ["C", "8j", 0.2383, 0.0667, 1.0023], ["P", "4h", 0, 0.3355, 0.5], ["N", "4i", 0.0717, 0, 0.3103], ["N", "8j", 0.1185, 0.0691, 0.9285], ["H", "4i", 0.3529, 0, 0.7024], ["H", "8j", 0.0886, 0.3869, 0.9361], ["H", "8j", 0.1174, 0.2139, 0.7262], ["H", "8j", 0.1669, 0.2867, 0.1062], ["H", "8j", 0.2573, 0.1029, 0.5774], ["S", "4i", 0.3049, 0, 0.1274], ["S", "8j", 0.0702, 0.1305, 0.2958], ["F", "8j", 0.0327, 0.2808, 0.3629], ["F", "8j", 0.0308, 0.3905, 0.3626], ["F", "8j", 0.1401, 0.3349, 0.6064]], "relaxed_in": "r²SCAN+rVV10", "starting_structure": "a measured one from the Crystallography Open Database"}, "values": {"mean_charges_e": {"Rh": 1.05, "C": 0.16, "P": 4.0, "N": -1.26, "H": 0.12, "S": 0.26, "F": -0.83}, "charges_of_unlike_sites_e": {"C1": 0.0, "C2": 0.36, "C3": 0.41, "C4": 0.0, "C5": 0.04, "C6": 0.02, "C7": 0.0, "C8": 0.37}, "mean_basin_volumes_Å3": {"Rh": 13.2, "C": 9.9, "P": 2.2, "N": 11.1, "H": 5.9, "S": 23.9, "F": 15.1}}, "ground_state": {"method": "r²SCAN+rVV10", "program": "our DFT code", "energy_above_hull_meV_per_atom": 256, "magnetic_order": "ferromagnetic", "kind_of_order_is_decided_in_this_method": false}, "notes_on_the_results": {"notes": ["The basins leave out 5% of the cell, where the density is under 0.001 electrons per bohr³.", "The remaining notes are on the crystal's structure and ground state.", "The magnetic order is undecided, since the lowest states are too close to rank with confidence. The spins lie 7.5 Å or more apart and hardly couple, so they would be paramagnetic at all but the lowest temperatures.", "The ground state leaves out spin–orbit coupling, which is strong on Rh, and can change or remove the moments, and with them the order and any gap."]}, "run_times": {"this_property": ["Our DFT code, r²SCAN+rVV10 single point with Bader charges (75 atoms, 48 k-points, spin-polarised): 4.6 min on 16 vCPUs (Intel Xeon)."]}}